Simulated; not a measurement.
{"formula": "K2CuIn3Se6", "space_group": "C2/c", "property": "relaxed structure and ground state", "method": {"name": "optB86b-vdW", "program": "VASP 6.6.1", "in_general": "The crystal is relaxed with density functional theory in VASP, a plane-wave PAW code, using optB86b-vdW, a nonlocal van der Waals functional, with spin. DFT starts from a learned potential's guess (PET-MAD or PET-OMat) where that lies near the starting structure, and from the starting structure too where the guess goes far. A few collinear magnetic orders are tried wherever a moment survives, and the relaxation keeps the starting symmetry unless such an order lowers it. All this is at 0 K, for perfectly ordered crystals, without zero-point energy, spin–orbit coupling or a Hubbard U. VASP gives the energies, forces and stresses, and our own optimiser moves the atoms and the cell, with the stress corrected for the finite cutoff."}, "values": {"volume_Å3_per_atom": 29.29, "density_g_per_cm3": 4.53, "formation_energy_eV_per_atom": -0.743, "band_gap_eV": 0.68, "least_direct_gap_eV": 0.68, "magnetic_order": "none"}, "structure": {"cell": {"a": 11.521, "b": 11.524, "c": 21.386, "beta": 97.92}, "sites": [["K", "8f", 0.0646, 0.171, 0.0826], ["K", "8f", 0.1498, 0.456, 0.4175], ["Cu", "8f", 0.2494, 0.1861, 0.7499], ["In", "4e", 0, 0.0626, 0.25], ["In", "4e", 0, 0.5648, 0.25], ["In", "8f", 0.0349, 0.1863, 0.8853], ["In", "8f", 0.2152, 0.4361, 0.6142], ["Se", "8f", 0.0561, 0.3252, 0.5381], ["Se", "8f", 0.1031, 0.4203, 0.179], ["Se", "8f", 0.1263, 0.0579, 0.6797], ["Se", "8f", 0.1393, 0.2073, 0.3211], ["Se", "8f", 0.1625, 0.3147, 0.8202], ["Se", "8f", 0.1649, 0.0473, 0.962]], "relaxed_in": "optB86b-vdW", "starting_structure": "a measured one from the Crystallography Open Database", "before_relaxation": {"space_group": "C2/c", "cell": {"a": 11.445, "b": 11.495, "c": 21.263, "beta": 97.68}, "sites": [["K", "8f", 0.0791, 0.1844, 0.0826], ["K", "8f", 0.1632, 0.4406, 0.4174], ["Cu", "8f", 0.2488, 0.1874, 0.75], ["In", "4e", 0, 0.061, 0.25], ["In", "4e", 0, 0.5635, 0.25], ["In", "8f", 0.0342, 0.1876, 0.8851], ["In", "8f", 0.2164, 0.4371, 0.6147], ["Se", "8f", 0.0756, 0.309, 0.5404], ["Se", "8f", 0.1019, 0.4243, 0.1793], ["Se", "8f", 0.1211, 0.058, 0.6795], ["Se", "8f", 0.137, 0.2011, 0.3208], ["Se", "8f", 0.1568, 0.3178, 0.8204], ["Se", "8f", 0.1812, 0.0665, 0.9599]]}}, "measured": ["Measured at an unlisted temperature: a = 11.445 Å, b = 11.495 Å, c = 21.263 Å and β = 97.68° (Ma et al., Inorganic Chemistry, 2003; COD 4313155). The relaxed volume is 1.4% larger. In the measured cell, the relaxed fractional coordinates put every atom within 0.30 Å of its measured place."], "notes_on_the_results": {"notes": ["Relaxed K₂CuIn₃Se₆: space group C2/c, 48 atoms in the primitive cell, 29.29 Å³ per atom, 4.53 g/cm³", "Neighbours: K1 and K2 have 7 Se at 3.28 to 3.68 Å. Cu has 4 Se (2 at 2.42 and 2 at 2.45 Å) [CuSe₄ tetrahedron, angles 103 to 120°]. In1, In2, In3 and In4 have 4 Se at 2.61 to 2.64 Å [InSe₄ tetrahedron, angles 102 to 117°]. Se1 and Se6 have 2 In at 2.61 Å (102 to 103° apart) and 3 K at 3.28 to 3.68 Å. Se2, Se3, Se4 and Se5 have 1 Cu at 2.42 to 2.45 Å, 2 In at 2.61 to 2.64 Å and 2 K at 3.35 to 3.53 Å. The shortest K–In distance is 3.96 Å.", "Formation energy: −0.743 eV per atom, from bcc K (space group Im-3m), fcc Cu (space group Fm-3m), tetragonal In (space group I4/mmm) and trigonal Se (space group P3_121).", "Magnetism: no moments survive from a start with parallel spins.", "Band gap (optB86b-vdW): 0.68 eV, direct, at Γ."]}, "run_times": {"this_calculation": ["The learned potential PET-MAD, first guess at the structure, which DFT may not use (48 atoms): 8 s on 4 vCPUs (AMD EPYC).", "VASP, optB86b-vdW single point, 3 runs (48 atoms): from 15 min (9 k-points, spin-polarised, light settings) to 25 min (32 k-points) on 32 vCPUs, summing to 55 min.", "The learned potential PET-OMat, finite-difference Hessian to precondition DFT's relaxation (48 atoms): 14 s on 4 vCPUs (AMD EPYC).", "VASP, optB86b-vdW relaxation (48 atoms, 9 k-points, 10 steps): 1.8 h on 32 vCPUs (AMD EPYC).", "VASP, optB86b-vdW single point with band energies (48 atoms, 16 k-points, bands at 56 k-points): 65 min on 32 vCPUs (AMD EPYC).", "Together these used 121 vCPU-hours."]}}